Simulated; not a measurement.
{"formula": "Sr5CaAu6", "space_group": "Immm", "property": "relaxed structure and formation energy", "method": {"name": "r²SCAN", "program": "dft", "known_error": "On alloys and other crystals with few anions or none in our tests, it missed measured formation enthalpies by 0.05 eV per atom and volumes by 1.5% on average. Its competing phases and elements may have used any of our builds. Put on one zero, their energies agreed within 0.13 meV per atom in nine of ten, but about one magnetic run in fifty ended in another state."}, "notes": ["A learned potential took the relaxation's first steps, and DFT finished it. No distortion of lower symmetry was looked for, except any that an order of spins or orbitals brings, so the crystal may be unstable against one.", "The values with spin–orbit coupling rest on a further run, with no atom moved. All the others leave it out.", "The hull is built from a list of measured and predicted phases of these elements, in the same method. Most of those were relaxed by a learned potential and then loosely by DFT, which in a few left the potential's cell as it was.", "In our tests the cohesive energies of 22 transition metals missed by 0.4 eV per atom on average, and a compound carries its elements' errors in proportion.", "The states at the Fermi level are averaged over about 0.1 eV.", "A label such as Sr1 counts that element's sites, in the structure's order.", "The formation energy is relative to fcc Sr (ferromagnetic in r²SCAN, unlike the real metal; the moments lower that metal by about 8 meV per Sr atom), fcc Ca and fcc Au.", "Our list of phases has no other structure of this formula, so none was compared."], "values": {"formation_energy_eV_per_atom": -0.764, "energy_above_hull_meV_per_atom": 63, "cohesive_energy_eV_per_atom": 3.4, "band_gap_eV": 0.0, "states_at_fermi_level_per_eV_per_atom": 0.68, "unenhanced_sommerfeld_coefficient_mJ_per_K2_per_mol_of_atoms": 1.61, "density_g_per_cm3": 8.55, "volume_Å3_per_atom": 26.88, "magnetic_order": "none", "formation_energy_with_spin_orbit_eV_per_atom": -0.756, "band_gap_with_spin_orbit_eV": 0.0, "states_at_fermi_level_with_spin_orbit_per_eV_per_atom": 0.65, "dimensions_of_bonding": 3, "is_polar": false, "nearest_neighbours_Å": {"Ca–Au": 3.18, "Sr–Au": 3.22}, "neighbours": {"Sr1": "8 Au (4 at 3.25 and 4 at 3.34 Å), 2 Ca at 3.76 Å and 4 Sr at 3.76 Å", "Sr2": "8 Au (2 at 3.22, 4 at 3.24 and 2 at 3.34 Å), 4 Sr (2 at 3.76 and 2 at 3.79 Å) and 2 Ca at 3.80 Å", "Sr3": "8 Au (6 at 3.31 and 2 at 3.32 Å) and 6 Sr (4 at 3.76 and 2 at 3.79 Å)", "Ca": "8 Au (4 at 3.18 and 4 at 3.21 Å) and 6 Sr (2 at 3.76 and 4 at 3.80 Å)", "Au1": "2 Ca at 3.21 Å, 6 Sr (2 at 3.22, 2 at 3.31 and 2 at 3.34 Å) and 1 Au at 3.53 Å", "Au2": "1 Ca at 3.18 Å and 7 Sr at 3.24 to 3.34 Å"}, "lowest_mixture_of_other_formulas": [{"formula": "SrAu", "space_group": "P2_1/m", "share_of_atoms": 0.833, "formation_energy_eV_per_atom": -0.822, "structure_is_from": "the Materials Project"}, {"formula": "CaAu", "space_group": "P2_1/m", "share_of_atoms": 0.167, "formation_energy_eV_per_atom": -0.853, "structure_is_by_analogy": true}], "energy_above_that_mixture_meV_per_atom": 63}, "structure": {"cell": {"a": 5.353, "b": 7.517, "c": 16.034}, "sites": [["Sr", "2a", 0, 0, 0], ["Sr", "4i", 0, 0, 0.332], ["Sr", "4j", 0.5, 0, 0.1647], ["Ca", "2d", 0.5, 0, 0.5], ["Au", "4h", 0, 0.2348, 0.5], ["Au", "8l", 0, 0.258, 0.1623]], "relaxed_in": "r²SCAN", "before_relaxation": {"source": "a calculated one from the Alexandria database", "space_group": "Immm", "cell": {"a": 5.385, "b": 7.634, "c": 16.175}, "sites": [["Sr", "2a", 0, 0, 0], ["Sr", "4i", 0, 0, 0.3328], ["Sr", "4j", 0.5, 0, 0.1654], ["Ca", "2d", 0.5, 0, 0.5], ["Au", "4h", 0, 0.2376, 0.5], ["Au", "8l", 0, 0.2573, 0.1623]]}}, "notes_on_the_results": {"notes": ["No lower state came from starting with parallel spins."]}, "run_times": {"relaxation_and_ground_state": ["The learned potential PET-MAD, first guess at the structure, which DFT may not use (12 atoms): 13 s on 4 vCPUs (AMD EPYC).", "r²SCAN single point, 4 runs (12 atoms): from 15 s (120 k-points, light settings) to 34 s (24 k-points, spin-polarised) on 4 vCPUs, summing to 97 s.", "r²SCAN single point (12 atoms, 320 k-points): 13 s on 16 vCPUs (AMD EPYC).", "r²SCAN relaxation, 2 runs (12 atoms): 15 s (135 k-points, 5 steps) and 21 s (320 k-points, 4 steps) on 16 vCPUs (AMD EPYC).", "r²SCAN single point with band energies (12 atoms, 144 k-points, bands at 136 k-points): 23 s on 16 vCPUs (AMD EPYC).", "r²SCAN single point with density of states (12 atoms, 72 k-points, 576-point k-mesh for the density of states): 12 s on 16 vCPUs (AMD EPYC).", "r²SCAN+SOC single point with density of states (12 atoms, 72 k-points, 576-point k-mesh for the density of states): 40 s on 16 vCPUs (AMD EPYC).", "Together these used 40 vCPU-minutes."]}}